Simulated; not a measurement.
{"formula": "In2F3", "space_group": "C2/m", "property": "dielectric response", "method": {"name": "r²SCAN perturbation theory, at 0 K", "program": "dft", "known_error": "In our tests against measurements, in r²SCAN, electronic permittivities of main-group and closed-shell compounds were typically 4% too high (65 crystals), and static ones from 20 to 40 were 16% off (20, mostly measured at room temperature)."}, "notes": ["In our tests on crystals that have gaps under 1.5 eV and no Pb or Bi, the electronic permittivity was up to 40% off.", "The indices and the reflectance, at normal incidence, hold well below the gap and above the vibrations, and the polarisability is by Clausius and Mossotti's relation. A single permittivity is a mean over directions, and the single index and the reflectance follow from the mean electronic permittivity. The principal indices are listed lowest first, and the birefringence is their spread.", "Tensors have x along a and y in the plane of a and b, and a Born tensor is that of the atom at its site's listed position, with a row for each direction of the field. An element's sites are numbered in the structure's order.", "The listed frequencies are harmonic, at Γ and transverse, with each degenerate set given once. Stability away from Γ wasn't calculated.", "The remaining notes are on the crystal's structure and ground state.", "The gap of a halide in r²SCAN is typically 25 to 35% too narrow, by our tests."], "values": {"static_permittivity": 22.0, "electronic_permittivity": 4.26, "ionic_permittivity": 17.8, "refractive_index": 2.06, "principal_refractive_indices": [1.941, 2.109, 2.139], "birefringence": 0.199, "reflectance_below_the_gap": 0.121, "electronic_polarisability_Å3_per_formula_unit": 11.2, "static_permittivity_tensor": [[33.5, 0, -6.7], [0, 17.8, 0], [-6.7, 0, 14.7]], "electronic_permittivity_tensor": [[4.05, 0, -0.34], [0, 4.58, 0], [-0.34, 0, 4.16]], "born_charges_e": [{"site": "In1", "mean": 2.96, "tensor": [[2.92, 0, -0.04], [0, 3.0, 0], [-0.05, 0, 2.97]]}, {"site": "In2", "mean": 2.0, "tensor": [[1.75, 0, -0.36], [0, 1.81, 0], [-0.02, 0, 2.43]]}, {"site": "F1", "mean": -1.53, "tensor": [[-2.07, 0, 0.09], [0, -0.57, 0], [0.24, 0, -1.95]]}, {"site": "F2", "mean": -1.89, "tensor": [[-1.42, 0, 0.23], [0, -1.85, 0], [-0.24, 0, -2.4]]}, {"site": "F3", "mean": -1.54, "tensor": [[-1.17, 0, 0.07], [0, -2.39, 0], [0.07, 0, -1.05]]}], "infrared_active_frequencies_cm-1": [45, 51, 79, 125, 134, 174, 176, 194, 246, 260, 360, 364], "permittivity_that_each_adds": [6.77, 1.3, 2.37, 0.8, 2.06, 0.89, 0.7, 0.86, 0.52, 0.92, 0.21, 0.36], "other_optical_frequencies_cm-1": [54, 65, 74, 90, 125, 142, 154, 183, 212, 212, 242, 303, 340, 369, 385], "highest_polar_longitudinal_frequency_cm-1": 419}, "structure": {"cell": {"a": 15.227, "b": 4.276, "c": 5.999, "beta": 112.8}, "sites": [["In", "4i", 0.0349, 0, 0.2507], ["In", "4i", 0.2676, 0, 0.7979], ["F", "4i", 0.0874, 0, 0.6434], ["F", "4i", 0.1932, 0, 0.377], ["F", "4i", 0.438, 0, 0.6792]], "relaxed_in": "r²SCAN", "starting_structure": "a calculated one from the Alexandria database"}, "ground_state": {"method": "r²SCAN", "program": "dft", "energy_above_hull_meV_per_atom": 1, "magnetic_order": "none"}, "notes_on_the_results": {"notes": ["Of the 17.8 that the ions add to the mean permittivity, 6.77 comes from the vibration at 45 cm⁻¹ (kinetic energy 74% In and 26% F), 2.37 from that at 79 cm⁻¹ (56% In and 44% F) and 2.06 from that at 134 cm⁻¹ (95% F). The polar vibrations' mean frequency, weighted by what each adds and taken over inverse squares, is 63 cm⁻¹.", "The lowest optical vibration's kinetic energy is 74% In and 26% F, and the highest one's 95% F.", "The structure's symmetry forbids piezoelectricity."]}, "run_times": {"this_property": ["r²SCAN DFPT Γ-point phonons, permittivity and Born charges with their ground state (10 atoms, 100 k-points, further k-points of its own for the field's response): 2.1 min on 16 vCPUs (Intel Xeon).", "r²SCAN DFPT Γ-point phonons with their ground state (10 atoms, 320 k-points): 38 s on 16 vCPUs (Intel Xeon).", "Together these used 44 vCPU-minutes."]}}